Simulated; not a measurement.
{"formula": "RbSbTeO6", "space_group": "P312", "property": "band gap under pressure", "method": {"name": "r²SCAN, from cells of slightly less and more volume with the shape and atoms relaxed, at 0 K", "program": "dft", "known_error": "In our tests of r²SCAN on nine mostly stiff crystals without moments, the gap's dE/d ln V was on average 1.0 eV from the measured one and its dE/dP 7 meV per GPa, though a soft crystal's error per GPa can be many times that."}, "notes": ["The slopes leave out spin–orbit coupling, which can change them.", "The remaining notes are on the crystal's structure and ground state.", "The gap in r²SCAN is typically 20 to 30% too narrow, by our tests."], "values": {"gap_slope_with_pressure_meV_per_GPa": 61.7, "gap_slope_with_log_volume_eV": -2.6, "least_direct_gap_slope_with_log_volume_eV": -2.54, "hydrostatic_bulk_modulus_GPa": 42.1}, "structure": {"cell": {"a": 5.255, "c": 6.38}, "sites": [["Rb", "1a", 0, 0, 0], ["Sb", "1d", "1/3", "2/3", 0.5], ["Te", "1f", "2/3", "1/3", 0.5], ["O", "6l", 0.3887, 0.0083, 0.6728]], "relaxed_in": "r²SCAN", "starting_structure": "a calculated one from the Alexandria database"}, "ground_state": {"method": "r²SCAN", "program": "dft", "energy_above_hull_meV_per_atom": 24, "band_gap_eV": 3.5, "band_gap_with_spin_orbit_eV": 3.51, "magnetic_order": "none"}, "notes_on_the_results": {"notes": ["With 2% less and more volume (steps of 0.02 in ln V), and the shape and atoms relaxed, the pressure changes by +0.88 and −0.80 GPa, which is a bulk modulus of 42.1 GPa. Each 1% of volume changes a by 0.10% and c by 0.79%.", "The r²SCAN gap changes by +52 meV when squeezed and by −52 meV when stretched, so dE/d ln V is −2.60 eV and dE/dP is 61.7 meV per GPa.", "The least direct gap changes by +50 meV when squeezed and by −52 meV when stretched, so its dE/d ln V is −2.54 eV and its dE/dP is 60.5 meV per GPa.", "The remaining notes are on the crystal's structure and ground state.", "The crystal lies 24 meV per atom above another structure of this formula, one from our own calculations in space group Imma."]}, "run_times": {"this_property": ["r²SCAN relaxation in a fixed cell, 5 runs (9 atoms, 294 k-points): from 8 s (2 steps) to 10 s (4 steps) on 16 vCPUs (Intel Xeon), summing to 44 s.", "r²SCAN single point with band energies, 3 runs (9 atoms, 81 k-points, bands at 40 k-points): 13 s each on 4 vCPUs (Intel Xeon), summing to 39 s.", "Together these used 14 vCPU-minutes."]}}